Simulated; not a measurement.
{"formula": "AgNb2O6", "space_group": "P2_1/c", "property": "orbital make-up of the electronic states", "method": {"name": "r²SCAN, with Löwdin's projections of the states", "program": "our DFT code", "known_error": "In our tests on 61 crystals, our DFT code and VASP agreed within 0.05 eV on a centre and 1 point on a share nine times in ten, but another choice of orbitals often changes a share by 10 to 60% of itself, and typically moves a centre by 0.1 eV, or by 0.3 for an early metal's d and 0.7 for a metal's p."}, "notes": ["Our DFT code projects the states on free atoms' orbitals, made orthogonal by Löwdin's method, and our own script averages over energy, so counts and shares are approximate.", "A shell's centre is the mean energy of the middle 80% of its filled states, over all its element's atoms, and its marks are the means around their 10% and 90% points. Its count includes its share of the bonds, so a formally empty shell has one too.", "What a shell has below the lowest energy that is counted, as in the 2s bands of N, O and F, is left out, so its count can be short.", "Energies are from the valence-band top, and states are counted down to −12 eV. A shell may have gaps between its marks, so its centre is a mean and needn't be a level. Weight in a distant band can pull a mark far out, and the centre too.", "The shares of the highest filled and the lowest empty state are means over any states that are degenerate with them. Those within 0.3 eV can differ, since a flatter band nearby can outweigh that state.", "The rest of the states lies in shells that aren't named, such as most elements' outer s, or in no orbital, as between the atoms. Most metals' empty p shells aren't projected on, so their neighbours' counts and shares take in part of that weight.", "The remaining notes are on the crystal's structure and ground state.", "r²SCAN can choose the wrong magnetic order, or give one to a crystal that really has none."], "caution": "The crystal's structure or ground state is in some doubt; see the notes after the results.", "values": {"filled_shells": {"Ag 4d": {"electrons_per_atom": 9.4, "centre_eV": -2.92, "lower_mark_eV": -5.0, "upper_mark_eV": -0.8}, "Nb 4d": {"electrons_per_atom": 2.5, "centre_eV": -4.23, "lower_mark_eV": -5.7, "upper_mark_eV": -1.8}, "O 2p": {"electrons_per_atom": 4.9, "centre_eV": -2.96, "lower_mark_eV": -5.3, "upper_mark_eV": -0.9}}, "shares_within_0.3_eV_of_the_valence_band_top_percent": {"O 2p": 58, "Ag 4d": 32, "Nb 4d": 6, "the rest": 4}, "shares_within_0.3_eV_of_the_conduction_band_bottom_percent": {"O 2p": 43, "Ag 4d": 42, "Nb 4d": 10, "the rest": 5}, "shares_of_the_highest_filled_state_percent": {"O 2p": 55, "Ag 4d": 36, "Nb 4d": 4, "the rest": 5}, "shares_of_the_lowest_empty_state_percent": {"Ag 4d": 45, "O 2p": 38, "Nb 4d": 12, "the rest": 5}}, "structure": {"cell": {"a": 4.847, "b": 4.867, "c": 10.472, "beta": 115.19}, "sites": [["Ag", "2a", 0, 0, 0], ["Nb", "4e", 0.3241, -0.0117, 0.33], ["O", "4e", 0.028, 0.1841, 0.8182], ["O", "4e", 0.3171, 0.6793, 0.9968], ["O", "4e", 0.4125, 0.2545, 0.7004]], "relaxed_in": "r²SCAN", "starting_structure": "a calculated one from the Open Quantum Materials Database"}, "ground_state": {"method": "r²SCAN", "program": "our DFT code", "energy_above_hull_meV_per_atom": 53, "magnetic_order": "antiferromagnetic"}, "notes_on_the_results": {"notes": ["The remaining notes are on the crystal's structure and ground state.", "Without a U, the gap in r²SCAN of a compound with moments on an open d shell can be several times too narrow."]}, "run_times": {"this_property": ["Our DFT code, r²SCAN single point with density of states (36 atoms, 72 k-points, 504-point k-mesh for the density of states, spin-polarised): 3.0 min on 16 vCPUs (Intel Xeon)."]}}